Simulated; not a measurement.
{"series": "Bi on Al's site in different crystals, at a charge of 0, as a scatterer of heat", "what_changes": "the host, in order of its own conductivity", "about": "These values are gathered from the members' own records, and the series may have further members that aren't given here. A pair of members is compared in the methods that have both. The methods disagree on it if two put it in opposite orders, each by more than any stated margin, and it's otherwise too close to tell if one is within that margin. Signs are counted likewise. A percentage is null where the mean size is within the margin. Agreement between methods doesn't show that they're right.", "quantities": [{"quantity": "the thermal resistivity that 1e20 defects per cm³ add at 300 K, in m K/kW", "methods_and_checks": ["Each value is from VASP's force constants in that method, our T-matrix for one defect, and phono3py's Boltzmann equation, with our own sum over the three lowest branches. HSE06 and PBEsol take part of their force constants from r²SCAN, so the three aren't independent. Scattering by free carriers is left out, and for dopants that give them the measured added resistivity is typically four times r²SCAN's. For other impurities r²SCAN's is typically off by a factor of 1.6, either way. Both missed our pass mark of 1.5. Defects nearly always lower the conductivity, so the tally of signs says little here."], "members": [{"member": "Al2O3", "r²SCAN": 14.8, "HSE06": 15.1, "PBEsol": 15.2}, {"member": "AlN", "r²SCAN": 7.56, "HSE06": 7.61, "PBEsol": 7.94}], "agreement": {"all methods": {"on_each_member's_sign": {"agree": 2, "disagree": 0}, "on_each_pair's_order": {"agree": 1, "disagree": 0}}, "HSE06 against r²SCAN": {"on_each_member's_sign": {"agree": 2, "disagree": 0}, "on_each_pair's_order": {"agree": 1, "disagree": 0}, "mean_difference": 0.175, "mean_absolute_difference_as_percent_of_the_mean_size": 1.6, "mean_absolute_difference_in_changes_between_members_as_percent_of_their_mean_size": 3.5}, "PBEsol against r²SCAN": {"on_each_member's_sign": {"agree": 2, "disagree": 0}, "on_each_pair's_order": {"agree": 1, "disagree": 0}, "mean_difference": 0.39, "mean_absolute_difference_as_percent_of_the_mean_size": 3.5, "mean_absolute_difference_in_changes_between_members_as_percent_of_their_mean_size": 0.3}}}, {"quantity": "the fall in the conductivity, as a mean over directions, at 300 K with 1e20 defects per cm³, in per cent", "methods_and_checks": ["Each value is from VASP's force constants in that method, our T-matrix for one defect, and phono3py's Boltzmann equation, with our own sum over the three lowest branches. HSE06 and PBEsol take part of their force constants from r²SCAN, so the three aren't independent. Scattering by free carriers is left out, and for dopants that give them the measured added resistivity is typically four times r²SCAN's. For other impurities r²SCAN's is typically off by a factor of 1.6, either way. Both missed our pass mark of 1.5. Defects nearly always lower the conductivity, so the tally of signs says little here."], "members": [{"member": "Al2O3", "r²SCAN": 36.5, "HSE06": 35.7, "PBEsol": 35.4}, {"member": "AlN", "r²SCAN": 71.9, "HSE06": 71.8, "PBEsol": 71.0}], "agreement": {"margin": 1.0, "all methods": {"on_each_member's_sign": {"agree": 2, "disagree": 0}, "on_each_pair's_order": {"agree": 1, "disagree": 0}}, "HSE06 against r²SCAN": {"on_each_member's_sign": {"agree": 2, "disagree": 0}, "on_each_pair's_order": {"agree": 1, "disagree": 0}, "mean_difference": -0.45, "mean_absolute_difference_as_percent_of_the_mean_size": 0.8, "mean_absolute_difference_in_changes_between_members_as_percent_of_their_mean_size": 2.0}, "PBEsol against r²SCAN": {"on_each_member's_sign": {"agree": 2, "disagree": 0}, "on_each_pair's_order": {"agree": 1, "disagree": 0}, "mean_difference": -1.0, "mean_absolute_difference_as_percent_of_the_mean_size": 1.8, "mean_absolute_difference_in_changes_between_members_as_percent_of_their_mean_size": 0.6}}}, {"quantity": "the guest's mean stiffness against being moved alone, as a change in per cent from that of the atom that it replaces", "methods_and_checks": ["Each value is from VASP's force constants in that method, our T-matrix for one defect, and phono3py's Boltzmann equation, with our own sum over the three lowest branches. HSE06 and PBEsol take part of their force constants from r²SCAN, so the three aren't independent. Scattering by free carriers is left out, and for dopants that give them the measured added resistivity is typically four times r²SCAN's. For other impurities r²SCAN's is typically off by a factor of 1.6, either way. Both missed our pass mark of 1.5."], "members": [{"member": "Al2O3", "r²SCAN": 24.0, "HSE06": 24.0, "PBEsol": 24.0}, {"member": "AlN", "r²SCAN": -10.0, "HSE06": -9.0, "PBEsol": -10.0}], "agreement": {"margin": 2.0, "all methods": {"on_each_member's_sign": {"agree": 2, "disagree": 0}, "on_each_pair's_order": {"agree": 1, "disagree": 0}}, "HSE06 against r²SCAN": {"on_each_member's_sign": {"agree": 2, "disagree": 0}, "on_each_pair's_order": {"agree": 1, "disagree": 0}, "mean_difference": 0.5, "mean_absolute_difference_as_percent_of_the_mean_size": 2.9, "mean_absolute_difference_in_changes_between_members_as_percent_of_their_mean_size": 2.9}, "PBEsol against r²SCAN": {"on_each_member's_sign": {"agree": 2, "disagree": 0}, "on_each_pair's_order": {"agree": 1, "disagree": 0}, "mean_difference": 0.0, "mean_absolute_difference_as_percent_of_the_mean_size": 0.0, "mean_absolute_difference_in_changes_between_members_as_percent_of_their_mean_size": 0.0}}}]}